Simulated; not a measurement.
{"formula": "Co2Mn0.25Ta0.75Al", "space_group": "Fm-3m", "property": "random alloy", "of": {"alloy": "Co2Mn1-xTaxAl", "x": 0.75}, "method": {"name": "r²SCAN on a special quasirandom cell of 64 atoms, at 0 K and without the entropy of mixing", "program": "The DFT code, and icet 4.0 for the arrangement", "known_error": "We have no test on such alloys, and in our tests on eight alloys of two metals, the mixing energy missed the measured or fitted one by 17 meV per atom on average, and by 48 in Cu–Au."}, "notes": ["In our tests on metals, r²SCAN made strong magnets' moments 14% too large on average, and gave moments to many that have no magnetic order, which can also shift a mixing energy.", "The cell holds only 4 Mn atoms, so it is a rough stand-in for a random alloy.", "The distances are means over each shared site's 8 nearest atoms.", "r²SCAN puts the magnetic metals Cr, Fe and Co too low in energy beside many of their compounds, so one that has been made can seem unstable, most of all where that element is among its competing phases. In our tests, the formation energies of CoSb, Co₂P, Zr₂Co, HfCo₂, FeGe, FeSi and Cr₃Si lay about 0.1 to 0.2 eV per atom above measured ones, but those of Pt's alloys with Cr or Fe (CrPt₃, FePt, FePt₃ and Fe₃Pt) lay about as far below."], "values": {"mixing_energy_meV_per_atom": -6.0, "interaction_parameter_eV_per_shared_site": -0.128, "formation_energy_eV_per_atom": -0.47, "net_spin_moment_μB_per_atom": 0.62, "mean_sizes_of_spin_moments_in_atomic_spheres_μB": {"Co": 1.04, "Ta": 0.13, "Mn": 3.4}, "density_g_per_cm3": 9.67, "volume_Å3_per_atom": 12.63, "volume_above_vegards_law_percent": 0.6, "mean_nearest_neighbour_distances_Å": {"Co–Mn": 2.54, "Co–Ta": 2.54}}, "structure": {"cell": {"a": 5.868}, "sites": [["Co", "8c", 0.25, 0.25, 0.25], [{"Mn": 0.25, "Ta": 0.75}, "4a", 0, 0, 0], ["Al", "4b", 0.5, 0.5, 0.5]], "relaxed_in": "r²SCAN", "starting_structure": "one between the relaxed Co2MnAl and Co2TaAl, both begun in the structure of Co2MnAl, which is a calculated one from the Materials Project"}, "ground_state": {"method": "r²SCAN", "program": "dft", "energy_above_hull_meV_per_atom": 1}, "notes_on_the_results": {"notes": ["Among measured and predicted phases the hull is of Co2TaAl (Fm-3m) and TaMnCo4Al2 (R-3m), and lies 7 meV per atom below the end members in this structure, from which the mixing energy is taken.", "The mixing energy takes the end members on the cell's own k-points, and would be −5.6 meV per atom with them on their usual meshes. In our tests on small cells of metals, the k-points left errors of up to 4 meV per atom in the mixing energy.", "The cell's spins were started in the ferromagnetic order that was found for Co2TaAl, but any on Mn as they lie in Co2MnAl. No other start was tried, so a lower state may exist, and a real alloy's spins may be disordered. The mixing energy is taken from each end member's own lowest state, which for Co2MnAl is ferromagnetic.", "Co2TaAl has no spin on some or all of the sites of Mn, whose spins were started all parallel, which needn't be their own order.", "The structure is the supercell's average, in Co2MnAl's symmetry, and the atoms lie up to 0.08 Å from its sites. A learned potential took the relaxation's first steps, and DFT finished it.", "The formation energy is relative to ferromagnetic fcc Co (lower in r²SCAN than its usual form), bcc Ta, antiferromagnetic δ-Mn (lower in r²SCAN than its usual form) and fcc Al."]}, "run_times": {"this_property": ["r²SCAN single point, 8 runs: from 4 s (4 atoms, 6×6×6 k-mesh, spin-polarised) to 14 s (8 atoms, 864 k-points, spin-polarised) on 4 vCPUs (AMD EPYC), summing to 64 s.", "r²SCAN single point, 2 runs (16 atoms, spin-polarised): 10 s (256 k-points, light settings) and 14 s (490 k-points) on 16 vCPUs (AMD EPYC).", "r²SCAN relaxation (4 atoms, 1,024 k-points, spin-polarised, 5 steps): 9 s on 4 vCPUs (AMD EPYC).", "r²SCAN relaxation, 5 runs (spin-polarised): from 7 s (8 atoms, 500 k-points, 6 steps) to 14 s (16 atoms, 210 k-points, 6 steps) on 16 vCPUs (AMD EPYC), summing to 50 s.", "r²SCAN single point, 3 runs (spin-polarised, light settings): from 12 s (4 atoms, 1,024 k-points) to 1.7 min (8 atoms, 512 k-points) on 4 vCPUs (AMD EPYC), summing to 2.3 min.", "r²SCAN single point with band energies, 2 runs (4 atoms, 17×17×17 k-mesh, spin-polarised): 11 s (bands at 5 k-points) and 14 s (bands at 145 k-points) on 4 vCPUs (AMD EPYC).", "The learned potential PET-OMat, first guess at the structure, which DFT may not use (4 atoms): 9 s on 4 vCPUs (Intel Xeon).", "r²SCAN single point, 11 runs: from 3 s (4 atoms, 1,024 k-points, light settings) to 22 s (8 atoms, 864 k-points, spin-polarised) on 4 vCPUs (AMD EPYC), summing to 1.8 min.", "r²SCAN single point, 3 runs (spin-polarised): from 9 s (16 atoms, 256 k-points, light settings) to 7.4 min (64 atoms, 5×5×5 k-mesh) on 16 vCPUs (AMD EPYC), summing to 7.7 min.", "r²SCAN relaxation (4 atoms, 9×9×9 k-mesh, spin-polarised, 5 steps): 7 s on 4 vCPUs (AMD EPYC).", "r²SCAN relaxation, 5 runs (spin-polarised): from 9 s (4 atoms, 16×16×16 k-mesh, 4 steps) to 9.4 min (64 atoms, 4×4×4 k-mesh, 4 steps) on 16 vCPUs (AMD EPYC), summing to 10 min.", "r²SCAN single point with band energies, 2 runs (4 atoms, 16×16×16 k-mesh, spin-polarised): 9 s (bands at 5 k-points) and 19 s (bands at 145 k-points) on 4 vCPUs (AMD EPYC).", "The learned potential PET-OMat, relaxations of the shaken end members, with the choice of their supercell (64 atoms): 17 s on 4 vCPUs (Intel Xeon).", "icet and the learned potential PET-OMat, search for a special quasirandom structure, and its relaxation to start DFT from (64 atoms): 18 s on 4 vCPUs (Intel Xeon).", "Together these used 5.6 vCPU-hours.", "Its runs, timed or not, include those on its pure end members."]}}